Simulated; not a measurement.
{"formula": "BaAl2Si2O8", "space_group": "P-3", "property": "relaxed structure and formation energy", "method": {"name": "r²SCAN", "program": "dft", "known_error": "On oxides and halides in our tests, it missed measured formation enthalpies by 0.07 eV per atom and volumes by 1% on average. Its competing phases and elements may have used any of our builds. Put on one zero, their energies agreed within 0.13 meV per atom in nine of ten, but about one magnetic run in fifty ended in another state."}, "notes": ["The hull is built from a list of measured and predicted phases of these elements, in the same method. Most of those were relaxed by a learned potential and then loosely by DFT, which in a few left the potential's cell as it was.", "A label such as O1 counts that element's sites, in the structure's order.", "The formation energy is relative to bcc Ba, fcc Al, diamond Si and O₂ molecules.", "The gap in r²SCAN is typically 20 to 30% too narrow, by our tests."], "caution": "Some of these results are doubtful; see the notes after them.", "values": {"formation_energy_eV_per_atom": -3.273, "energy_above_hull_meV_per_atom": 0, "cohesive_energy_eV_per_atom": 6.45, "band_gap_eV": 5.58, "gap_is_direct": false, "least_direct_gap_eV": 5.73, "density_g_per_cm3": 3.28, "volume_Å3_per_atom": 14.63, "magnetic_order": "none", "dimensions_of_bonding": 3, "is_polar": false, "nearest_neighbours_Å": {"Si–O": 1.59, "Al–O": 1.7, "Ba–O": 2.81}, "neighbours": {"Ba": "6 O at 2.81 Å [BaO₆ octahedron; 6 more O at 3.42 Å]", "Al": "4 O (1 at 1.70 and 3 at 1.76 Å) [AlO₄ tetrahedron, angles 106 to 113°]", "Si": "4 O (1 at 1.59 and 3 at 1.63 Å) [SiO₄ tetrahedron]", "O1": "1 Si at 1.59 Å and 1 Al at 1.70 Å (Si–O–Al 180°)", "O2": "1 Si at 1.63 Å, 1 Al at 1.76 Å (Si–O–Al 129°) and 1 Ba at 2.81 Å"}, "shortest_distances_of_other_pairs_Å": {"Al–Si": 3.06, "Ba–Si": 3.78, "Ba–Al": 3.83}, "lowest_mixture_of_other_formulas": [{"formula": "BaSi2O5", "space_group": "Pnma", "share_of_atoms": 0.615, "formation_energy_eV_per_atom": -3.175, "structure_is_from": "the Materials Project"}, {"formula": "Al2O3", "space_group": "R-3c", "share_of_atoms": 0.385, "formation_energy_eV_per_atom": -3.308, "structure_is_from": "the Materials Project"}], "energy_above_that_mixture_meV_per_atom": -46}, "measured": ["Measured on BaAl2Si2O8 (celsian, C2/c): density 3.4 g/cm³ (specific gravity).", "Measured on BaAl2Si2O8 (celsian, C2/c): density 3.31 g/cm³ (natural mineral, 95 mol% celsian).", "Measured on BaAl2Si2O8 (celsian, C2/c): density 3.42 g/cm³ (calculated from lattice constants, X-ray).", "Measured on BaAl2Si2O8 (phase not stated): formation enthalpy -4222.1 kJ/mol (298 K).", "Measured on BaAl2Si2O8 (phase not stated): formation enthalpy -4222.1 kJ/mol, or -3.3661 eV/atom (298 K).", "Measured on BaAl2Si2O8 (P21/c): volume 14.31 Å³/atom (diffraction).", "Measured on BaAl2Si2O8 (P21/c): volume 14.35 Å³/atom (diffraction)."], "structure": {"cell": {"a": 5.297, "c": 7.826}, "sites": [["Ba", "1a", 0, 0, 0], ["Al", "2d", "1/3", "2/3", 0.2953], ["Si", "2d", "1/3", "2/3", 0.7157], ["O", "2d", "1/3", "2/3", 0.5129], ["O", "6g", 0.0112, 0.4381, 0.7923]], "relaxed_in": "r²SCAN", "before_relaxation": {"source": "a calculated one from the Materials Project", "space_group": "P-3", "cell": {"a": 5.345, "c": 7.963}, "sites": [["Ba", "1a", 0, 0, 0], ["Al", "2d", "1/3", "2/3", 0.2969], ["Si", "2d", "1/3", "2/3", 0.7135], ["O", "2d", "1/3", "2/3", 0.5126], ["O", "6g", 0.0112, 0.4376, 0.7904]]}}, "notes_on_the_results": {"notes": ["A learned potential took the relaxation's first steps, and DFT finished it. Its relaxation looked for no distortion of lower symmetry, except any that an order of spins or orbitals brings. A separate calculation of its harmonic phonons, in the same method, gave an imaginary mode. That may mean that the crystal would distort at 0 K. These values are for the structure as given.", "Through its 6 O, Ba shares corners with 6 Al and 6 Si. Through its 4 O, Al shares corners with 3 Ba and 4 Si. Through its 4 O, Si shares corners with 3 Ba and 4 Al.", "Another structure of this formula, a measured one (COD 9010021) in space group P2_1/c, lies 5 meV per atom below the crystal, which counts as a tie, and its volume is about 2% smaller.", "The relaxed crystal is itself among the listed phases, one from the Materials Project, and the Materials Project or the COD lists a sample in its space group.", "No moments survive from a start with parallel spins.", "The band gap is indirect, from A to Γ. The least direct gap lies at Γ."]}, "run_times": {"relaxation_and_ground_state": ["r²SCAN single point, 2 runs (13 atoms): 12 s (192 k-points) and 13 s (48 k-points, spin-polarised) on 4 vCPUs (Intel Xeon).", "r²SCAN relaxation (13 atoms, 48 k-points, 4 steps): 5 s on 4 vCPUs (AMD EPYC 9R45).", "r²SCAN single point with band energies, 2 runs (13 atoms, 48 k-points): 6 s (bands at 7 k-points) and 13 s (bands at 72 k-points) on 4 vCPUs (Intel Xeon).", "Together these used 3.3 vCPU-minutes."]}}